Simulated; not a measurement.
{"material": "Rb2Au3Tl", "space_group": "Pmma (51)", "method": "Plane-wave PAW DFT in our DFT code, on a perfect, fully ordered crystal, which may really be disordered, or stable only at another pressure or temperature. The main method, r²SCAN, relaxed it at 0 K within its space group, and searched its primitive cell for a lower electronic or magnetic state. Its Fermi surface is in r²SCAN, PBEsol, LAK (the meta-GGA of Lebeda, Aschebrock and Kümmel), HSE06 and r²SCAN with spin–orbit coupling, all from that structure and any moments, with no further search. Spin–orbit coupling is left out unless it's named. The interpolated bands were cut into sheets at a row of energies, for a thermal mean at 295 K, and Chambers's formula was summed over the electrons' semiclassical orbits on them, without magnetic breakdown. Except in any section on phonons, the scattering isn't calculated. Every state is assumed to have either the same mean free path λ or the same relaxation time, whose size then cancels from the weak-field Hall coefficient.", "definitions": "The Hall tensor R is that of E = (R B) × J, and is negative for electrons. Its mean is a third of its trace. The Hall density is 1/|eR|, from that mean, and counts the carriers only for a single round pocket. ρλ is the resistivity times an equal path, and its mean is that of the mean conductivity. The Hall mobility is the size of the mean R over the mean resistivity, so in an anisotropic metal it mixes directions. It's left out where the anisotropy is extreme, or puts it above the mobility for every choice of axes. The ballistic conductance is per area of the named plane. x lies along a, y in the plane of a and b, and z at right angles to both.", "tests": "Our tests, as shares of a Hall tensor's largest component (or of 0.5e-10 m³/C, if that is more), for assumed scattering: in the main method, finer meshes and sheets moved about 4,000 metals' tensors at 0 K by a median 0.3%, about one in 100 by over 10%, and the worst by 56%. Our own sum over the triangles stands in for the orbits where the usual sheets failed, where ρλ differs over tenfold between directions, or where the tensors at 0 and 295 K lie very far apart. In PBEsol, VASP with BoltzTraP2 repeated 131 cells of up to 8 atoms within a median 2.5% for equal paths and 5% for equal times, though a tenth were over about 20% off, and the worst 73%. The finer settings moved the mean transverse magnetoresistance at 100 T nm by a median 0.3% of itself and up to 20%, where it's over 0.001%. HSE06's k-mesh is twice as coarse as the others', and neither it nor the phonons' meshes were tested.", "lab_check": "Our Hall coefficients missed their lab check, which was fixed beforehand for equal paths. In 15 nonmagnetic compounds at room temperature, two of them silicides and none an aluminide, the main method's differed from the measured ones by a median 59%, with one sign wrong, and 5 of 14 elements' signs were wrong too. For equal times the compounds' differed by 57%, with no sign wrong. With the phonons' own scattering they differed by 39%, with no sign wrong, in the 14 that gave a value. Most of the measurements are of films or were read off figures, and three doubtful ones were left out. Other studies of three of our worst misses, which we looked for only afterwards, differ from those used by up to tenfold and lie nearer to ours, so these figures may overstate our errors up to twofold.", "doubts": ["Some of these results are doubtful; see the notes after them."], "with_the_phonons'_scattering": "Its phonons weren't calculated, so its stability is unchecked too.", "Hall_coefficient_at_295_K_for_assumed_scattering_1e-10_m3_C": {"r²SCAN": {"equal_mean_free_paths": {"field along a": -129.0, "field along b": 64.2, "field along c": 35.4, "mean": -9.73}, "equal_relaxation_times": {"field along a": -114.0, "field along b": 79.8, "field along c": 52.1, "mean": 5.92}}, "PBEsol": {"equal_mean_free_paths": {"field along a": -96.7, "field along b": 50.8, "field along c": 28.8, "mean": -5.72}, "equal_relaxation_times": {"field along a": -101.0, "field along b": 57.7, "field along c": 34.1, "mean": -3.23}}, "LAK": {"equal_mean_free_paths": {"field along a": -189.0, "field along b": 85.2, "field along c": 51.4, "mean": -17.3}, "equal_relaxation_times": {"field along a": -156.0, "field along b": 109.0, "field along c": 74.3, "mean": 9.22}}, "HSE06": {"equal_mean_free_paths": {"field along a": -90.4, "field along b": 48.9, "field along c": 22.6, "mean": -6.29}, "equal_relaxation_times": {"field along a": -82.2, "field along b": 59.4, "field along c": 39.3, "mean": 5.51}}, "r²SCAN with spin–orbit coupling": {"equal_mean_free_paths": {"field along a": -120.0, "field along b": 94.8, "field along c": 28.9, "mean": 1.15}, "equal_relaxation_times": {"field along a": -152.0, "field along b": 101.0, "field along c": 35.5, "mean": -5.25}}}, "its_mean_for_equal_paths": {"sign": "The methods disagree on its sign.", "range_across_methods_1e-10_m3_C": 18.4, "as_percent_of_their_mean_size": 230.0, "equal_times_give_the_opposite_sign_in": ["r²SCAN", "LAK", "HSE06", "r²SCAN with spin–orbit coupling"]}, "by_band_in_r²SCAN_for_equal_paths": {"about": "The bands near the Fermi level, upwards in energy, but for those with next to no part. Two that a screw axis sticks together on a face of the zone count as one.", "bands": [{"percent_of_the_conductivity": 54.0, "part_of_the_mean_Hall_coefficient_1e-10_m3_C": 70.8}, {"percent_of_the_conductivity": 46.0, "part_of_the_mean_Hall_coefficient_1e-10_m3_C": -80.5}]}, "magnetoresistance": {"about": "The rise of the resistivity in a field, in % and to no finer than 0.001, for equal paths. It depends only on the field times the path. A mean is over fields and currents along x, y and z. These values have no lab check.", "transverse_mean": {"r²SCAN": {"100 T nm": 3.6, "1000 T nm": 160.0}, "PBEsol": {"100 T nm": 3.3, "1000 T nm": 140.0}, "LAK": {"100 T nm": 4.5, "1000 T nm": 180.0}, "HSE06": {"100 T nm": 3.2, "1000 T nm": 150.0}, "r²SCAN with spin–orbit coupling": {"100 T nm": 3.3, "1000 T nm": 150.0}}, "longitudinal_mean": {"r²SCAN": {"100 T nm": 1.2, "1000 T nm": 17.0}, "PBEsol": {"100 T nm": 1.2, "1000 T nm": 17.0}, "LAK": {"100 T nm": 1.6, "1000 T nm": 20.0}, "HSE06": {"100 T nm": 0.92, "1000 T nm": 13.0}, "r²SCAN with spin–orbit coupling": {"100 T nm": 0.6, "1000 T nm": 11.0}}, "in_r²SCAN_at_100_T_nm": {"field along x": {"current along x": 0.67, "current along y": 1.9, "current along z": 2.6}, "field along y": {"current along x": 4.8, "current along y": 1.2, "current along z": 5.2}, "field along z": {"current along x": 4.1, "current along y": 3.3, "current along z": 1.7}}}, "Fermi_surface": {"r²SCAN": {"rho_lambda_1e-16_ohm_m2": {"along a": 66.8, "along b": 138.0, "along c": 130.0, "mean": 100.0}, "mean_speed_1e5_m_s": 6.82, "ballistic_conductance_1e15_S_m2": {"(001)": 0.0616, "(100)": 0.0936, "(010)": 0.0586, "(110)": 0.0856, "(101)": 0.0871, "(011)": 0.0581, "(111)": 0.0821}}, "PBEsol": {"rho_lambda_1e-16_ohm_m2": {"along a": 60.3, "along b": 115.0, "along c": 109.0, "mean": 87.2}, "mean_speed_1e5_m_s": 6.51, "ballistic_conductance_1e15_S_m2": {"(001)": 0.073, "(100)": 0.106, "(010)": 0.0696, "(110)": 0.0971, "(101)": 0.0982, "(011)": 0.0693, "(111)": 0.0935}}, "LAK": {"rho_lambda_1e-16_ohm_m2": {"along a": 70.8, "along b": 172.0, "along c": 157.0, "mean": 114.0}, "mean_speed_1e5_m_s": 6.77, "ballistic_conductance_1e15_S_m2": {"(001)": 0.0509, "(100)": 0.0861, "(010)": 0.0474, "(110)": 0.0769, "(101)": 0.0791, "(011)": 0.0481, "(111)": 0.0735}}, "HSE06": {"rho_lambda_1e-16_ohm_m2": {"along a": 65.5, "along b": 121.0, "along c": 114.0, "mean": 92.9}, "mean_speed_1e5_m_s": 7.43, "ballistic_conductance_1e15_S_m2": {"(001)": 0.0698, "(100)": 0.0978, "(010)": 0.0666, "(110)": 0.0906, "(101)": 0.092, "(011)": 0.0651, "(111)": 0.0872}}, "r²SCAN with spin–orbit coupling": {"rho_lambda_1e-16_ohm_m2": {"along a": 96.0, "along b": 137.0, "along c": 147.0, "mean": 122.0}, "mean_speed_1e5_m_s": 5.38, "ballistic_conductance_1e15_S_m2": {"(001)": 0.0537, "(100)": 0.0698, "(010)": 0.0553, "(110)": 0.0673, "(101)": 0.0654, "(011)": 0.054, "(111)": 0.0652}}}, "at_0_K": {"Hall_coefficient_1e-10_m3_C": {"r²SCAN": {"equal_mean_free_paths": {"field along a": -133.0, "field along b": 66.0, "field along c": 36.5, "mean": -10.3}, "equal_relaxation_times": {"field along a": -118.0, "field along b": 82.6, "field along c": 54.1, "mean": 6.21}}, "PBEsol": {"equal_mean_free_paths": {"field along a": -101.0, "field along b": 54.2, "field along c": 30.2, "mean": -5.65}, "equal_relaxation_times": {"field along a": -104.0, "field along b": 60.4, "field along c": 35.3, "mean": -2.87}}, "LAK": {"equal_mean_free_paths": {"field along a": -197.0, "field along b": 88.0, "field along c": 53.1, "mean": -18.8}, "equal_relaxation_times": {"field along a": -162.0, "field along b": 115.0, "field along c": 78.9, "mean": 10.6}}, "HSE06": {"equal_mean_free_paths": {"field along a": -94.0, "field along b": 53.1, "field along c": 26.0, "mean": -4.97}, "equal_relaxation_times": {"field along a": -84.6, "field along b": 60.9, "field along c": 40.4, "mean": 5.57}}, "r²SCAN with spin–orbit coupling": {"equal_mean_free_paths": {"field along a": -132.0, "field along b": 105.0, "field along c": 36.9, "mean": 3.49}, "equal_relaxation_times": {"field along a": -162.0, "field along b": 113.0, "field along c": 39.3, "mean": -3.12}}}, "largest_change_of_a_component_with_finer_meshes_and_sheets_in_r²SCAN": {"equal_mean_free_paths": {"1e-10_m3_C": 0.35, "percent_of_the_largest_component": 0.3}, "equal_relaxation_times": {"1e-10_m3_C": 0.42, "percent_of_the_largest_component": 0.4}}}, "copper_calculated_likewise": {"Hall_coefficient_at_295_K_1e-10_m3_C": {"with_the_phonons'_scattering": {"r²SCAN": -0.399, "PBEsol": -0.389, "RPBE": -0.477}, "equal_mean_free_paths": {"r²SCAN": -0.357, "PBEsol": -0.358, "LAK": -0.35, "HSE06": -0.375}, "equal_relaxation_times": {"r²SCAN": -0.452, "PBEsol": -0.453, "LAK": -0.444, "HSE06": -0.472}}, "transverse_magnetoresistance_at_100_T_nm_percent": {"r²SCAN": 0.027, "PBEsol": 0.027, "LAK": 0.027, "HSE06": 0.028}}, "structure_in_r²SCAN": {"conventional_cell": {"lengths_A": [5.7198, 6.8342, 9.1216], "angles_deg": [90.0, 90.0, 90.0]}, "primitive_vectors_A": [[5.7198, 0.0, 0.0], [0.0, 6.8342, 0.0], [0.0, 0.0, 9.1216]], "fractional_sites": [["Rb", 0.25, 0.0, 0.3709], ["Rb", 0.75, 0.0, 0.6291], ["Rb", 0.25, 0.5, 0.1318], ["Rb", 0.75, 0.5, 0.8682], ["Au", 0.0, 0.0, 0.0], ["Au", 0.5, 0.0, 0.0], ["Au", 0.25, 0.2086, 0.785], ["Au", 0.25, 0.7914, 0.785], ["Au", 0.75, 0.2086, 0.215], ["Au", 0.75, 0.7914, 0.215], ["Tl", 0.25, 0.5, 0.5738], ["Tl", 0.75, 0.5, 0.4262]]}, "notes_on_the_results": {"doubts": ["The mean Hall coefficient's sign depends on the scattering: r²SCAN's for equal paths is the opposite of that for equal times, and so may be wrong.", "In r²SCAN its bands' parts of the mean Hall coefficient for equal paths nearly cancel, so unequal scattering could change even its sign.", "In r²SCAN its ρλ differs 2.1-fold between directions, so a polycrystal's Hall coefficient can lie far from this mean."]}, "run_times": ["r²SCAN relaxation of the crystal, with a search for lower electronic states, in our DFT code (12 atoms): 157 s on 32 vCPUs (AMD EPYC).", "r²SCAN Fermi sheets at 295 K, with their orbits in a magnetic field, in our DFT code (12 atoms): 88 s on 16 vCPUs (Intel Xeon).", "r²SCAN Fermi sheets at 0 K, with their orbits in a magnetic field, in our DFT code, 2 runs (12 atoms): 35 to 58 s each on 16 vCPUs (AMD EPYC, Intel Xeon).", "PBEsol Fermi sheets at 295 K, with their orbits in a magnetic field, in our DFT code (12 atoms): 80 s on 16 vCPUs (Intel Xeon).", "PBEsol Fermi sheets at 0 K, with their orbits in a magnetic field, in our DFT code (12 atoms): 46 s on 16 vCPUs (AMD EPYC).", "LAK Fermi sheets at 295 K, with their orbits in a magnetic field, in our DFT code (12 atoms): 96 s on 16 vCPUs (Intel Xeon).", "LAK Fermi sheets at 0 K, with their orbits in a magnetic field, in our DFT code (12 atoms): 78 s on 16 vCPUs (Intel Xeon).", "HSE06 Fermi sheets at 295 K, with their orbits in a magnetic field, in our DFT code (12 atoms): 197 s on 16 vCPUs (Intel Xeon).", "HSE06 Fermi sheets at 0 K, with their orbits in a magnetic field, in our DFT code (12 atoms): 157 s on 16 vCPUs (Intel Xeon).", "r²SCAN with spin–orbit coupling Fermi sheets at 295 K, with their orbits in a magnetic field, in our DFT code (12 atoms): 131 s on 16 vCPUs (AMD EPYC).", "r²SCAN with spin–orbit coupling Fermi sheets at 0 K, with their orbits in a magnetic field, in our DFT code (12 atoms): 123 s on 16 vCPUs (AMD EPYC)."]}